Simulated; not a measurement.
{"formula": "Y4SnBiSe2", "space_group": "P2/m", "property": "Mössbauer parameters", "of": {"nucleus": "119Sn"}, "method": {"name": "r²SCAN+rVV10", "program": "dft", "known_error": "In our tests its isomer shifts missed 27 measured ones by 0.12 mm/s on average, and its splittings were typically a quarter off, and too large for tin(II)."}, "notes": ["The parameters are for atoms at rest. Velocities are for the γ ray of 23.87 keV. The splitting has the sign of eQVzz, for the excited level's tabulated quadrupole moment Q of −132 mb (Stone, IAEA, INDC(NDS)-0833, 2021).", "The isomer shift is against CaSnO₃ or SnO₂, from the density at the nucleus by a straight line that is fitted to the measured shifts of 27 sites. How well it ranks similar crystals hasn't been tested.", "Spin–orbit coupling is left out, which can move the gradients at and beside Sn and Bi. In our tests it moved some heavy elements' by next to nothing, and Bi's in Bi₂Se₃ by over half.", "Where the asymmetry is near 1, the signs and Vzz's axis say little."], "values": {"sites": {"Sn": {"isomer_shift_mm_per_s": 1.86, "quadrupole_splitting_mm_per_s": -0.08, "Vzz_1e21_V_per_m2": 0.84, "asymmetry": 0.84, "Vzz_axis": "at 58° to its shortest bond (to Y)"}}}, "structure": {"cell": {"a": 7.339, "b": 4.253, "c": 7.4, "beta": 109.61}, "sites": [["Y", "2m", 0.2591, 0, 0.7598], ["Y", "2n", 0.2566, 0.5, 0.2469], ["Sn", "1a", 0, 0, 0], ["Bi", "1f", 0, 0.5, 0.5], ["Se", "1e", 0.5, 0.5, 0], ["Se", "1g", 0.5, 0, 0.5]], "relaxed_in": "r²SCAN+rVV10", "starting_structure": "a calculated one from the Alexandria database"}, "ground_state": {"method": "r²SCAN+rVV10", "program": "dft", "energy_above_hull_meV_per_atom": 36, "magnetic_order": "none"}, "notes_on_the_results": {"notes": ["At Sn, a coarser mesh of k-points changes the quadrupole splitting by 0.01 mm/s.", "By Löwdin's projections, Sn's valence shell holds 1.36 s and 3.38 p electrons, of which the p orbital along the axis of Vzz holds 1.15 electrons, and the two across it 1.12 each on average. These counts move charge from anions to cations, so they compare only between sites with like neighbours, and to about 0.03 electron. In our tests an imbalance of under 0.2 electron followed the gradient poorly. In a few test crystals an s electron was worth about +3.6 mm/s of shift, and a p electron −0.4."]}, "run_times": {"this_property": ["r²SCAN+rVV10 single point with electric field gradients, 2 runs (8 atoms): 11 s (864 k-points) and 26 s (1,760 k-points) on 16 vCPUs (AMD EPYC).", "r²SCAN+rVV10 single point (8 atoms, 384 k-points): 11 s on 16 vCPUs (AMD EPYC).", "Together these used 13 vCPU-minutes."]}}